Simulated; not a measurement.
{"capacitor": "A film of wurtzite GaN (0001), 8 cation planes thick, at the polar bulk's lattice, between W(110) electrodes", "model": "It's a periodic stack at 0 K, which starts as one domain with abrupt, coherent interfaces, though the search may move their outermost anions. One slab of the electrode joins the film's top to the next image's bottom, which shorts the capacitor. The cell's area is 43.8 Å², each plane has 5 of the film's cations, and the electrodes are strained onto it. Unless a change is named, the film starts stoichiometric, in whole bilayers. Polarisation is counted from the flat, layered form's, so it points to the metal-polar face.", "method": "Plane-wave PAW DFT in VASP 6.6.1 at 520 eV, with 4 irreducible k-points, Gaussian smearing of 0.15 eV and no spin. For each face the learned potential PET-MAD proposed structures, from a basin-hopping search of the registry and the outermost atoms' places, at one orientation of the electrode. Where it found several low ones, they were ranked by three DFT steps each, in a film of 6 cation planes whose middle was held as in the bulk. The whole stack's atoms and its third cell vector were then relaxed in r²SCAN+rVV10, with PET-MAD proposing the steps. Every other method is a single point on that structure. A barrier is the distance from the Fermi level to the film's band edge, extrapolated to its outermost cations along the straight line of the electrostatic potential at its middle's atoms, whose slope is the field. In a polar (001) fluorite that line is fitted with a tail from each face, which falls to 31% a plane, so its field is the one that the middle would have without the faces' distortions. r²SCAN+rVV10's edges are those of a crystal that repeats the film's middle, on a Γ-centred mesh and without spin–orbit coupling. Each other method's edges are those, moved by its difference from r²SCAN+rVV10 in the bulk. r²SCAN+rVV10, PBEsol, LDA and RPBE, whose gaps are too small, are each self-consistent in the whole stack. The values with HSE06's edges keep r²SCAN+rVV10's potential and Fermi level in the stack. The polarisation is the Berry phase of the crystal that repeats the middle, and the displacement field adds the electrons' response to the film's field, by PBEsol's optical permittivity. A layer's offset is null where it lacks a fifth or more of the bulk's anions. A contact is a pair within 1.2 times the sum of its covalent radii, and isn't a bond where anions lie between two metals.", "known_errors": "These ideal interfaces miss our marks against measured ones, which are rough, oxidised and full of defects. Our 52 barriers with HSE06's edges are a mean of 0.6 eV (28%) off, counting three that we couldn't calculate as wholly wrong, and their changes between electrodes 0.47 eV (94%), with 71% of signs right. In GaN the Fermi level always came out too near the valence band, by up to 1.2 eV. In our own tests, HSE06 in the whole stack differed from its edges alone by a mean of 0.15 eV, and by up to 0.7 (25%). An electrode twice as thick moved two stacks' barriers by up to 0.07 eV (3%), and Quantum ESPRESSO matched VASP's PBEsol barriers to a mean of 0.01 eV (under 1%). The barriers' changes on switching also miss our mark. Eight are a mean of 0.7 eV (130%) from measured ones, which is worse than guessing no change. SrRuO₃'s screening length on BaTiO₃ is 2.1 and 3.4 times two measured ones. An electrode twice as thick moved two stacks' changes by 0.05 eV (14 and 10%). Faces of nearly the same energy can have very different barriers, and the search can miss a lower one. Between HfO₂, Hf₀.₅Zr₀.₅O₂ and ZrO₂ on one electrode, beyond the usual shift between those films, 30% of the barriers differed by over 0.25 eV (14% of their mean), and the worst by 2.5 eV, which can reverse the change on switching. So such a difference may come from the face that was found, and not from the film or electrode.", "numerical_checks": "The relaxation took 13 DFT points, and left a largest force of 0.019 eV/Å. A single point with spin ended with no moment over 0.05 µB. A finer k-mesh moves PBEsol's barriers by up to 0.021 eV (1.1% of its gap), and the voltage across the film from 0.975 to 0.997 V (by 2%).", "doubts": ["Some of these results are doubtful; see the notes after them."], "the_film's_bulk": {"lattice": "stress-free", "atoms_in_its_cell": 4, "that_cell's_r²SCAN+rVV10_edges_A": [3.181, 3.181, 5.181], "angles_deg": [90.0, 90.0, 120.0], "gaps_eV": {"r²SCAN+rVV10": 2.32, "PBEsol": 1.91, "LDA": 1.96, "RPBE": 2.01, "TASK": 3.0, "HSE06": 3.25}, "the_polar_phase's_r²SCAN+rVV10_polarisation_across_the_film_uC_per_cm2": 133.9, "its_PBEsol_optical_permittivity": 5.9}, "the_electrodes": {"crystal": "bcc W", "face": "W(110)", "r²SCAN+rVV10_bulk_a_b_c_A": [3.153, 3.153, 3.153], "principal_strains_to_fit_the_film_percent": [3.0, 0.9], "atomic_planes": 5, "atoms_in_its_first_plane": {"W": 6}}, "on_switching": {"about": "The downward state is the upward one inverted. Each polarity has its own lowest interfaces, so these include any change in their bonding or registry, which a real electrode may not follow. The effective screening length is ε₀ times the barrier's change over the displacement field's, and is negative where that bonding outweighs the imperfect screening.", "either_electrode": {"electron_barrier_with_the_polarisation_pointing_away_less_towards_it_eV": {"r²SCAN+rVV10": -1.07, "PBEsol": -0.98, "LDA": -0.96, "RPBE": -1.01, "the_methods_agree_in_sign": "yes", "PBEsol_on_a_finer_k-mesh": -1.0}, "r²SCAN+rVV10_effective_screening_length_A": -0.034}}, "polarised_upwards": {"outcome": "It stays polar, with 102% of the bulk's polarisation across its middle.", "between_the_outermost_cation_planes_A": 18.2, "barriers_at_the_bottom_and_top_eV": {"HSE06's edges on r²SCAN+rVV10's line-up": {"for_electrons": [0.66, 1.72], "for_holes": [2.58, 1.51]}, "r²SCAN+rVV10": {"for_electrons": [0.28, 1.35], "for_holes": [2.02, 0.95]}, "PBEsol": {"for_electrons": [0.07, 1.05], "for_holes": [1.82, 0.85]}, "LDA": {"for_electrons": [0.13, 1.08], "for_holes": [1.82, 0.87]}, "RPBE": {"for_electrons": [0.12, 1.13], "for_holes": [1.88, 0.87]}, "PBEsol_on_a_finer_k-mesh": {"for_electrons": [0.05, 1.05], "for_holes": [1.84, 0.85]}}, "upward_field_in_the_film_MV_per_cm": {"r²SCAN+rVV10": 5.9, "PBEsol": 5.4, "LDA": 5.2, "RPBE": 5.5}, "r²SCAN+rVV10_in_the_middle": {"upward_polarisation_of_its_structure_at_no_field_uC_per_cm2": 136.3, "upward_displacement_field_uC_per_cm2": 139.4, "strain_across_the_film_percent": 0.0}, "r²SCAN+rVV10_cation_planes_from_the_bottom": {"height_A": [0.0, 2.59, 5.18, 7.77, 10.36, 12.95, 15.54, 18.2], "cations'_offset_above_their_layer's_anions_A": [1.01, 0.64, 0.65, 0.65, 0.65, 0.65, 0.65, 0.71], "that_offset_in_the_bulk_A": [0.64, 0.64, 0.64, 0.64, 0.64, 0.64, 0.64, 0.64], "states_at_the_Fermi_level_per_eV_and_cation": [0.053, 0.0036, 0.0006, 0.00026, 0.00072, 0.0033, 0.018, 0.066], "cations'_mean_Bader_charge_e": [1.25, 1.62, 1.62, 1.62, 1.62, 1.62, 1.61, 1.14]}, "r²SCAN+rVV10_interfaces": {"bottom": {"outermost_cations_to_the_electrode's_first_plane_A": 2.42, "that_plane's_buckling_A": 0.35, "outermost_non-metals'_heights_beyond_those_cations_A": {"N": [0.44, 0.56, 0.73, 0.78, 2.56]}, "contacts_from_the_film_to_the_electrode": [{"pair": "N–W", "per_nm2": 29.7, "shortest_and_mean_A": [1.99, 2.2]}, {"pair": "Ga–W", "per_nm2": 27.4, "shortest_and_mean_A": [2.6, 2.9]}], "this_face_has_reacted": "The electrode took 1 of the film's N in each cell, against 5 of its cations in a plane.", "Bader_charge_of_the_electrode's_nearer_half_e_per_nm2": 7.37, "outermost_non-metals'_mean_Bader_charges_e": {"N": -1.51}, "search": "PET-MAD relaxed 192 structures, and DFT tried 4. In J/m² over the chosen one they had 0.08, 0.00, 0.08, 0.03 in r²SCAN+rVV10, roughly, and -0.09, 0.00, 0.00, 0.13 on PET-MAD."}, "top": {"outermost_cations_to_the_electrode's_first_plane_A": 2.48, "that_plane's_buckling_A": 0.11, "outermost_non-metals'_heights_beyond_those_cations_A": {"N": [-0.76, -0.71, -0.71, -0.7, -0.68]}, "contacts_from_the_film_to_the_electrode": [{"pair": "Ga–W", "per_nm2": 27.4, "shortest_and_mean_A": [2.67, 2.97]}], "the_film_is_reconstructed_here": "Its outermost cations lie up to 1.8 Å from the bulk's sites.", "Bader_charge_of_the_electrode's_nearer_half_e_per_nm2": 0.16, "outermost_non-metals'_mean_Bader_charges_e": {"N": -1.56}, "search": "PET-MAD relaxed 192 structures, and DFT tried 4. In J/m² over the chosen one they had 0.00, 0.17, 0.18, 0.18 in r²SCAN+rVV10, roughly, and 0.00, 0.06, 0.06, 0.07 on PET-MAD."}}, "r²SCAN+rVV10_structure": {"formula": "N40Ga40W30", "cell_A": [[0.0, 5.51, 0.0], [-7.953, 2.755, 0.0], [2.843, 0.643, 31.838]], "only_these_atoms_are_printed": "those from 0.7 Å inside the outermost cations' planes to 3.7 Å outside", "atoms_x_y_z_A": "W -4.85 6.14 -2.57; N -3.48 2.20 -2.56; W -7.36 7.80 -2.48; W -2.33 4.08 -2.47; W -7.47 5.18 -2.41; W -4.97 3.53 -2.39; W -1.86 1.09 -2.22; N -6.40 3.62 -0.78; N -7.90 6.46 -0.73; N -3.42 3.73 -0.56; N -4.87 6.41 -0.44; Ga -0.34 0.14 -0.13; Ga -1.69 2.70 -0.11; Ga -3.20 5.57 -0.03; Ga -6.40 5.49 0.10; Ga -4.88 2.68 0.17; N -4.86 2.78 17.51; Ga -0.16 1.84 18.17; Ga -1.66 4.69 18.18; Ga -6.43 7.35 18.18; Ga -4.88 4.61 18.21; Ga -3.27 1.88 18.25; W -4.64 2.95 20.59; W -1.85 1.06 20.65; W -1.94 3.81 20.69; W -7.24 4.79 20.69; W -7.31 7.57 20.70; W -4.58 5.69 20.70"}}, "notes_on_the_results": {"doubts": ["In this stack, the bottom face reacted in the search and isn't abrupt, as the electrode took 1 of the film's N in each cell, against 5 of its cations in a plane.", "In this stack, in r²SCAN+rVV10 a band edge at a face is within 0.3 eV of the Fermi level or past it, so carriers may spill into the film and screen it more than they would with the true gap."]}, "run_times": ["r²SCAN+rVV10 relaxation of the film's bulk crystal in VASP (4 atoms): 376 s on 32 vCPUs (AMD EPYC).", "r²SCAN+rVV10, PBEsol, LDA, RPBE, TASK band edges of the film's bulk crystal in VASP (4 atoms): 32 s on 32 vCPUs (AMD EPYC).", "HSE06 band edges of the film's bulk crystal in VASP (4 atoms): 191 s on 32 vCPUs (AMD EPYC).", "r²SCAN+rVV10 Berry phases and PBEsol optical permittivity of the film's bulk crystal in VASP (4 atoms): 230 s on 32 vCPUs (AMD EPYC).", "r²SCAN+rVV10 relaxation of an electrode's bulk crystal in VASP (2 atoms): 181 s on 16 vCPUs (AMD EPYC).", "search for an interface's structure with the learned potential PET-MAD, 2 runs (70 atoms): 245 to 306 s each on 32 vCPUs (AMD EPYC, Intel Xeon).", "first relaxation of a capacitor with the learned potential PET-MAD, 8 runs (90 to 110 atoms): 12 to 21 s each on 8 vCPUs (AMD EPYC).", "r²SCAN+rVV10 relaxation of a capacitor in VASP, with steps from PET-MAD, 9 runs (90 to 110 atoms): 1,313 to 4,658 s each on 32 vCPUs (AMD EPYC, Intel Xeon).", "r²SCAN+rVV10 single point of a capacitor in VASP, with Bader charges by critic2 (110 atoms): 1,125 s on 32 vCPUs (AMD EPYC).", "PBEsol, LDA, RPBE single points of a capacitor in VASP (110 atoms): 759 s on 32 vCPUs (AMD EPYC).", "PBEsol single point of a capacitor in VASP (110 atoms): 704 s on 32 vCPUs (Intel Xeon).", "r²SCAN+rVV10 single point of a capacitor with spin in VASP (110 atoms): 1,802 s on 32 vCPUs (AMD EPYC).", "single points of a capacitor in VASP, with no result: 1,385 s on 32 vCPUs (AMD EPYC).", "r²SCAN+rVV10 band edges and Berry phase of a crystal that repeats the film's middle in VASP (4 atoms): 61 s on 32 vCPUs (AMD EPYC)."]}